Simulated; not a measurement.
{"formula": "SrZnCl4", "space_group": "I4_1/a", "property": "lattice thermal conductivity", "of": {"temperature_K": 300}, "method": {"name": "the phonons' Boltzmann equation with three-phonon, four-phonon and isotope scattering, and wave-like tunnelling between branches, on forces from r²SCAN+rVV10", "program": "The DFT code, phono3py 4.13 and FourPhonon 1.3, with our own scripts for the force constants", "known_error": "In our test of r²SCAN near 300 K on 44 crystals that are bonded in three dimensions, it lay typically 13% above single crystals' measured values and 50% above polycrystals', and one in ten was off by a factor of 2."}, "notes": ["The crystal is taken as perfectly ordered, and any mixing of its elements on one kind of site, as in a solid solution, would usually lower the conductivity, and greatly if their masses differ widely.", "The conductivity is a mean over directions, for the perfect lattice as it is at 0 K, whether or not that survives to this temperature.", "The force constants were fitted to the forces in 118 randomly displaced supercells, with Born charges found by perturbation theory with r²SCAN.", "The strongest bonds set the cubic forces' share, which says little of a loosely held atom.", "The carriers' medians are weighted by the heat that each mode carries, and that of the free path needn't be the product of the other two. These medians follow whichever modes still carry the heat, so more scattering can raise them.", "Branches are counted from the lowest at each wavevector.", "The phonons' mesh has 810 wavevectors, and a listed mode's share of the heat is that of all its equivalent wavevectors together. The modes nearest Γ also stand for the longer waves that the mesh misses, so their shares, and those of the lowest frequencies, depend on the mesh.", "Tunnelling between branches is in the conductivity, and is left out of the shares of the heat and of the medians.", "Wavevectors q are in the reciprocal axes of the conventional cell.", "The remaining notes are on the crystal's structure and ground state.", "The gap of a halide in r²SCAN+rVV10 is typically 25 to 35% too narrow, by our tests."], "caution": "The crystal's structure or ground state is in some doubt; see the notes after the results.", "structure": {"origin_choice": 2, "cell": {"a": 6.468, "c": 14.276}, "sites": [["Sr", "4a", 0, 0.25, 0.125], ["Zn", "4b", 0, 0.25, 0.625], ["Cl", "16f", 0.1572, 0.0078, 0.2927]], "relaxed_in": "r²SCAN+rVV10", "starting_structure": "a calculated one from the Materials Project"}, "values": {"conductivity_W_per_m_K": 1.5, "conductivity_by_axis_W_per_m_K": {"a": 1.6, "b": 1.6, "c": 1.3}, "isotopically_pure_conductivity_W_per_m_K": 1.5, "conductivity_in_100_nm_grains_W_per_m_K": 1.2, "conductivity_by_axis_within_one_100_nm_grain_W_per_m_K": {"a": 1.3, "b": 1.3, "c": 1.0}, "frequency_below_which_heat_is_carried_in_100_nm_grains_cm-1": {"50%": 46, "90%": 132}, "percent_of_heat_by_the_lowest_three_branches_in_100_nm_grains": 62, "lattice_thermal_diffusivity_mm2_per_s": 0.94, "isochoric_heat_capacity_MJ_per_m3_K": 1.57, "heat_carriers": {"median_free_path_nm": 18, "median_speed_km_per_s": 2.0, "median_lifetime_ps": 7.4, "percent_of_heat_capacity_that_carries_half_the_heat": 0.84}, "frequency_below_which_heat_is_carried_cm-1": {"50%": 37, "90%": 116}, "percent_of_heat_by_frequency_cm-1": {"0 to 20": 22, "20 to 40": 33, "40 to 60": 16, "60 to 80": 9, "80 to 100": 6, "100 to 120": 5, "120 to 140": 3, "140 to 160": 1, "160 to 180": 1, "over 180": 4}, "percent_of_heat_by_branch": {"1": 24, "2": 25, "3": 22, "4": 2, "5": 3, "6": 2, "7 to 36": 22}, "modes_that_carry_the_most_heat": [{"branch": 3, "at": "q = (1/9, 0, 0)", "equivalent_wavevectors": 4, "frequency_cm-1": 25, "speed_km_per_s": 4.4, "lifetime_ps": 26, "percent_of_heat": 5.6}, {"branch": 3, "at": "q = (1/9, 0, 1/5)", "equivalent_wavevectors": 8, "frequency_cm-1": 32, "speed_km_per_s": 4.1, "lifetime_ps": 14, "percent_of_heat": 4.0}, {"branch": 2, "at": "q = (1/9, 0, 0)", "equivalent_wavevectors": 4, "frequency_cm-1": 13, "speed_km_per_s": 2.5, "lifetime_ps": 53, "percent_of_heat": 3.7}, {"branch": 1, "at": "q = (1/9, 0, 1/5)", "equivalent_wavevectors": 8, "frequency_cm-1": 16, "speed_km_per_s": 2.1, "lifetime_ps": 36, "percent_of_heat": 2.9}, {"branch": 3, "at": "q = (0, 0, 1/5)", "equivalent_wavevectors": 2, "frequency_cm-1": 20, "speed_km_per_s": 4.1, "lifetime_ps": 36, "percent_of_heat": 2.5}, {"branch": 2, "at": "q = (1/9, 0, 1/5)", "equivalent_wavevectors": 8, "frequency_cm-1": 17, "speed_km_per_s": 2.3, "lifetime_ps": 26, "percent_of_heat": 2.4}, {"branch": 1, "at": "q = (1/9, 0, 0)", "equivalent_wavevectors": 4, "frequency_cm-1": 12, "speed_km_per_s": 2.2, "lifetime_ps": 46, "percent_of_heat": 2.4}, {"branch": 2, "at": "q = (1/9, 1/9, 0)", "equivalent_wavevectors": 4, "frequency_cm-1": 18, "speed_km_per_s": 2.4, "lifetime_ps": 36, "percent_of_heat": 2.0}], "heat_capacity_weighted_anharmonic_linewidth_percent_of_frequency": 3.7, "cubic_forces_at_classical_thermal_displacements_percent_of_harmonic": 24, "four_phonon_percent_of_heat_carrying_phonons_scattering": 12, "tunnelling_percent_of_conductivity": 17}, "ground_state": {"method": "r²SCAN+rVV10", "program": "dft", "energy_above_hull_meV_per_atom": 0, "magnetic_order": "none"}, "notes_on_the_results": {"notes": ["The conductivity would be 12% higher without four-phonon scattering, and unchanged in the relaxation-time approximation.", "Our own correction for the longest sound waves, which phono3py's mesh samples poorly, gives 11% of the conductivity.", "The grains' walls are taken to scatter every phonon. The conductivity in grains includes 0.24 W/(m K) of tunnelling, which was calculated again with the walls' scattering added to the modes' widths. The values by axis within one grain include tunnelling.", "Tunnelling isn't calculated again for the mean values without four-phonon scattering and with one isotope of each element, but is held at 0.24 W/(m K).", "By the fitted force constants, the lowest optical mode at Γ is 63 cm⁻¹, with 84% of its kinetic energy on Cl and 11% on Sr; and the lowest mode of the waves that double the cell, at the zone-boundary point q = (0, 0, 1), is 41 cm⁻¹, moving the atoms mostly perpendicular to c, with 55% of its kinetic energy on Cl, 29% on Sr and 17% on Zn. A mode can be low because its atoms are heavy, so these shares needn't show which atom is held most loosely.", "A separate calculation of its harmonic spectrum, by frozen waves, found no imaginary mode at its own wavevectors.", "The remaining notes are on the crystal's structure and ground state.", "Only estimates put some other structures of this formula higher, so one may still be lower. They rest partly on a stored DFT result in the DFT code's r²SCAN, shifted by a fit to the scale of the DFT code's r²SCAN+rVV10, and partly on a structure that a learned potential relaxed, and DFT didn't."]}, "run_times": {"this_property": ["Drawing of randomly displaced supercells: 2 s on 4 vCPUs (AMD EPYC).", "r²SCAN+rVV10 single point, 78 runs: from 6 s (60 atoms, 2 k-points) to 15 s (60 atoms, 6 k-points) on 16 vCPUs (AMD EPYC), summing to 12 min.", "r²SCAN+rVV10 single point, 44 runs: from 11 s (48 atoms, 2 k-points) to 17 s (36 atoms, 4 k-points) on 4 vCPUs (AMD EPYC), summing to 11 min.", "r²SCAN DFPT permittivity and Born charges with their ground state (12 atoms, 32 k-points, further k-points of its own for the field's response): 10 s on 16 vCPUs (AMD EPYC).", "phono3py and FourPhonon, phonon Boltzmann transport with three-phonon scattering and randomly sampled four-phonon processes, after a fit of force constants to given forces (12 atoms, 810 three-phonon q-points): 4.0 min on 16 vCPUs (AMD EPYC).", "Together these used 4.9 vCPU-hours."]}}